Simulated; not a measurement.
{"formula": "Zr4C2TeSe", "space_group": "P-6m2", "property": "surface energy and work function", "of": {"face": "(1 0 -1 1)", "terminations": ["Zr, with C at 1.27 Å beneath it as cut", "Se, with Zr at 0.54 Å and C at 1.26 Å beneath it as cut"]}, "method": {"name": "r²SCAN on a slab", "program": "dft", "known_error": "In our r²SCAN tests, work functions were 0.2 eV too low on average and up to 0.7 (37 faces of 16 crystals), and five elements' mean surface energies within 21% of measurement; compounds' are untested."}, "notes": ["The surface stress is rough: in our test on one face of a metal, it went from 0.8 to 1.9 N/m with the mesh and the thickness.", "The cut isn't flat, but goes round some atoms.", "The cut breaks 25.6 Zr–Zr (3.13 to 3.52 Å), 8.5 Zr–C (2.35 to 2.36 Å), 6.4 Zr–Te (2.96 Å) and 4.3 Zr–Se (2.81 Å) bonds per nm², for the two new faces together.", "The slab's two sides differ, so its energy and stress are their means, and any pair of numbers is in the order of the terminations.", "The slab is bare and stoichiometric. A learned potential (PET-OMat) chose its cut and starting positions, from which r²SCAN relaxed it, with its middle held. A reconstruction may have been missed, and no other thickness was tried.", "The values leave out spin–orbit coupling."], "values": {"mean_surface_energy_J_per_m2": 1.63, "work_function_eV": [3.14, 3.75], "mean_tensile_surface_stress_averaged_over_directions_N_per_m": 1.5, "outer_atoms_move_out_from_slab_middle_A": [{"Zr": -0.34}, {"Se": 0.09}]}, "structure": {"cell": {"a": 3.522, "c": 12.927}, "sites": [["Zr", "2g", 0, 0, 0.3503], ["Zr", "2h", "1/3", "2/3", 0.1666], ["C", "2i", "2/3", "1/3", 0.2594], ["Te", "1a", 0, 0, 0], ["Se", "1d", "1/3", "2/3", 0.5]], "relaxed_in": "r²SCAN", "starting_structure": "a calculated one from the Open Quantum Materials Database", "slab": {"atoms": 32, "thickness_A": 11.9, "surface_cell": {"a": 3.52, "b": 13.4, "gamma": 82.4}}}, "ground_state": {"method": "r²SCAN", "program": "dft", "energy_above_hull_meV_per_atom": 5, "magnetic_order": "none"}, "run_times": {"this_property": ["The learned potential PET-OMat, first guess at the structure, which DFT may not use (8 atoms): 12 s on 4 vCPUs (AMD EPYC).", "The learned potential PET-OMat, screening and relaxations of candidate slabs, 3 runs (at most 112 atoms): from 67 s (1 face) to 3.4 min (13 faces) on 16 vCPUs (AMD EPYC), summing to 5.7 min.", "r²SCAN relaxation in a fixed cell, 3 runs (cell with vacuum): from 33 s (16 atoms, 66 k-points, 5 steps) to 1.9 min (32 atoms, 33 k-points, 6 steps) on 16 vCPUs (Intel Xeon), summing to 3.7 min.", "r²SCAN single point, 4 runs: from 37 s (16 atoms, 144 k-points, cell with vacuum) to 2.9 min (32 atoms, 80 k-points, cell with vacuum) on 16 vCPUs (Intel Xeon), summing to 5.5 min.", "r²SCAN single point, 2 runs (8 atoms, 1,760 k-points): 2.1 to 3.3 min each on 4 vCPUs (Intel Xeon).", "Together these used 4.4 vCPU-hours.", "These runs were for 3 cuts of its faces together."]}}